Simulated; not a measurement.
{"formula": "MgSb2O4", "space_group": "P4_2/mbc", "property": "point defect", "of": {"defect": "F on O's site", "site": ["O", "8h", 0.1341, 0.4002, 0]}, "method": {"name": "HSE06 supercell at one k-point, with the atoms held where r²SCAN left them after a search in PBEsol, and corrected for its size", "program": "VASP 6.6.1, with our DFT code for the band gap and the permittivities, and pydefect 0.10.1 for the correction", "known_error": "Twenty donors' levels were 0.13 eV from measured ones on average, but the eight deeper than 0.1 eV were 0.3 off and the worst 1.2."}, "notes": ["Only the nearest neighbours are listed, so longer bonds may be left out.", "The remaining notes are on the crystal's structure and ground state.", "The gap in r²SCAN is typically 20 to 30% too narrow, by our tests."], "caution": "Some of these results are doubtful; see the notes after them.", "values": {"host_band_gap_eV": 3.42, "stable_charges": [1, 0, -1], "transition_levels": [{"charges": "+1/0", "above_valence_band_eV": 3.09, "below_conduction_band_eV": 0.33}, {"charges": "0/-1", "above_valence_band_eV": 3.34, "below_conduction_band_eV": 0.08}]}, "structure": {"cell": {"a": 8.506, "c": 5.957}, "sites": [["Mg", "4d", 0, 0.5, 0.25], ["Sb", "8h", 0.1651, 0.1751, 0], ["O", "8g", 0.1773, 0.6773, 0.25], ["O", "8h", 0.1341, 0.4002, 0]], "relaxed_in": "r²SCAN", "starting_structure": "a calculated one from the Materials Project"}, "ground_state": {"method": "r²SCAN", "program": "our DFT code", "energy_above_hull_meV_per_atom": 0, "magnetic_order": "none"}, "notes_on_the_results": {"notes": ["Charges from +1 to −1 were calculated, in a supercell of 56 atoms whose images lie 10.4 Å apart. There, at one mean-value k-point, away from Γ, VASP relaxed ten defect structures with PBEsol, and then, with r²SCAN, the best at each charge that the defect held. A relaxation stops, often at its first step in the second functional, once it is predicted to gain under 4 meV more in the first or 8 meV in the second, and that gain is counted. One that runs out of steps may have up to 50 meV left. The size correction (after Kumagai and Oba) uses a static permittivity of 8.3 to 10.5 by axis. Of two sites it is on the one that is lowest at a charge of +1, by 1.13 eV in PBEsol. Its other charges were started only there, and on another site its levels may differ.", "VASP then ran HSE06 on three of the defect's structures and on the perfect cell, with the atoms held. Those are the states that were stable in r²SCAN or might become so, and the hybrid hasn't tested any other charge. The valence-band top is the perfect cell's highest level, moved by r²SCAN's step from its k-point to the true top, and the gap of 3.4 eV is HSE06's by our DFT code. These values leave out spin–orbit coupling, which narrows the ground state's gap by 0.02 eV.", "As the Fermi level rises through the gap, the defect's charge goes from +1 to 0, then −1. (+1/0) lies 3.09 eV above the valence-band top and 0.33 eV below the conduction-band bottom. (0/−1) lies 3.34 eV above the valence-band top and 0.08 eV below the conduction-band bottom.", "Counting from the valence-band top, the study from r²SCAN's energies, in the same gap, has (+1/0) at 2.93 eV; (0/−1) at 3.23 eV.", "At a charge of +1, it has 2 Mg at 2.09 Å and 1 Sb at 2.30 Å, where O had 1 Sb at 1.93 Å and 2 Mg at 2.06 Å. At a charge of 0, with one unpaired electron, it has 2 Mg at 2.06 Å and 1 Sb at 2.42 Å, where O had 1 Sb at 1.93 Å and 2 Mg at 2.06 Å, and lies 0.3 Å off the site. At a charge of −1, it has 2 Mg at 2.01 Å, where O had 1 Sb at 1.93 Å and 2 Mg at 2.06 Å (of which 1 Sb is now 2.68 Å away), and lies 0.3 Å off the site, and one Sb atom has moved 0.8 Å away from the defect's site.", "The level (0/−1) lies so near the conduction-band bottom that the charge −1 may not be stable. HSE06 often makes so wide a gap too narrow, by a few tenths of an eV or, in the widest, by over 2 eV, so levels may lie further from one edge or both than is given, and one just inside the true gap may be missed."]}, "run_times": {"this_property": ["Our DFT code, r²SCAN single point (28 atoms, 24 k-points): 15 s on 4 vCPUs (Intel Xeon Platinum 8175M).", "Our DFT code, HSE06 single point (28 atoms, 36 k-points): 1.9 min on 16 vCPUs (AMD EPYC).", "Our DFT code, r²SCAN single point with band energies (28 atoms, 54 k-points, bands at 4 k-points): 14 s on 4 vCPUs (Intel Xeon 6975P-C).", "Our DFT code, r²SCAN DFPT Γ-point phonons, permittivity and Born charges with their ground state (28 atoms, 54 k-points, further k-points of its own for the field's response): 5.7 min on 4 vCPUs (AMD EPYC 9R45).", "pydefect, finite-size charge corrections, 11 runs: 2 to 3 s each on 4 vCPUs, summing to 24 s.", "Its runs, timed or not, include those on the perfect crystal, and the semilocal search for the defect's structures."]}}